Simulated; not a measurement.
{"property": "how strain changes a hop's barrier", "host": "zinc-blende BAs", "formula": "BAs", "defect": "Si on a site of B paired with a vacancy of B", "symbol": "Si_B–v_B", "method": "Plane-wave PAW DFT, in a supercell of 256 sites with one k-point away from Γ, Gaussian smearing of 0.01 eV and no symmetry, at 0 K and without vibrations, dispersion or spin–orbit coupling. The starts are the lowest form and the highest saddle of the lowest path for long-range travel that a search with elastic bands had found in r²SCAN, without strain and with an older build. That path keeps the vacancy within 4.7 Å of the guest. r²SCAN relaxed the atoms to 0.005 eV/Å without strain, and to 0.01 at each strain of the series. The saddle, to twice those forces, came from a minimum-mode search that tested its curvature and order once but not its ends, and was mostly followed by relaxations across that mode and our own Newton steps along it. HSE06 and PBEsol each moved the atoms again, without strain. Each method has its own lattice and elastic constants, and its cutoff's middle is 450 eV in r²SCAN, 390 eV in HSE06 and 390 eV in PBEsol. Each relaxed cell was searched for lower electronic states. A strained one starts from the unstrained structure and magnetic order, so another form may come lower under strain. Dipoles come from the stress less the perfect supercell's, averaged over the defect's own symmetry. Charged formation energies have Kumagai and Oba's correction, with r²SCAN's static permittivity and its slope in the strain. Their dipoles take the band edge's own slope, in place of the program's estimated offset. A barrier is a plain difference of energies.", "known_error": "This kind missed its check against measurements. The main methods missed five measured migration volumes, all small, by 93% of their mean size on average. Only one was in a host with a gap, germanium, where r²SCAN has the right sign but over twice the size. No saddle's anisotropy was checked. A migration volume can depend on the supercell's size, mostly in oxides and Ge. In r²SCAN a larger supercell changed 13 of 77 migration volumes by over 10% and 0.5 Å³, with a median of 19% among those. Ten of them were among the 32 in oxides, and two among the five in Ge.", "definitions": "Strain and stress are positive in tension. The conventional cell's a lies along x and its b in the plane of x and y, and tensors are listed as xx, yy, zz, yz, xz and xy. The elastic dipole is minus the formation energy's slope in the strain, with the atoms' chemical potentials fixed. The relaxation volume is that energy's slope in the pressure, where 1 Å³ is 6.24 meV/GPa. It's the crystal's change of volume at a fixed number of sites. An atom's listed neighbours are only its nearest, and may leave out bonds that are over about a tenth longer. So these volumes and the series leave out the new site that a vacancy's atom may take elsewhere, which its formation volume and enthalpy would include. A charged defect's values depend on where its electrons go, and have the Fermi level tied to the valence band's top unless they name the conduction band. Where a strain splits either edge, dipoles and slopes take its mean. The barrier is the saddle's energy over the lowest form's, which needn't lie beside it, and leaves out the defect's formation. The migration dipole is the saddle's less the mean over the lowest form's orientations, and a positive migration volume means that pressure raises the barrier. Under biaxial strain the crystal is a film on the named plane with a free face, and under uniaxial stress a bar along the named direction with free sides, both by linear elasticity. Planes or directions that are alike in r²SCAN are listed apart where another method tells them apart. They may be alike only by chance. Otherwise that method's state has less symmetry, or a slight distortion was averaged away in r²SCAN, and then which of them is singled out is arbitrary. Slopes are for the printed orientation under each equivalent plane or direction. The series takes at each sign the one that lowers the energy most, as if the defect could turn, and does so for the form and the saddle separately, so it gives the easiest copy of this hop, which needn't be enough for long-range travel. The barrier's slopes hold only while a strain splits the lowest form's orientations by less than kT.", "notes": ["This charge needn't be the stable one at a given Fermi level.", "The series changes the barrier by more than the margin at which the search met another saddle on this path. No such rival was strained, so at the larger strains this needn't be the barrier to travel."], "host_crystal": {"space_group": "F-43m", "a_b_c_Å": {"r²SCAN": [4.785, 4.785, 4.785], "HSE06": [4.771, 4.771, 4.771], "PBEsol": [4.768, 4.768, 4.768]}, "volume_per_atom_Å3": {"r²SCAN": 13.69, "HSE06": 13.58, "PBEsol": 13.55}, "bulk_modulus_GPa": {"r²SCAN": 140, "HSE06": 146, "PBEsol": 140}, "elastic_constants_in_r²SCAN_GPa": {"C11": 289, "C12": 66, "C44": 157}, "band_gap_eV": {"r²SCAN": 1.38, "HSE06": 1.82, "PBEsol": 1.08}, "gap_under_pressure_meV_per_GPa": {"r²SCAN": -7.0, "HSE06": -6.7, "PBEsol": -7.1}}, "lowest_form": {"charge": -2, "net_spin_μB": 0, "structure_in_r²SCAN": {"point_group_within_0.04_Å": "m", "in_words": "One Si has 4 As at 2.25 to 2.30 Å, and lies on a site of B, which in the perfect crystal has 4 neighbours at a mean 2.07 Å. A site of B, which in the perfect crystal has 4 neighbours at a mean 2.07 Å, is empty, with 4 As at 1.85 to 2.02 Å from its middle. The host's other largest moves are As by 0.34 Å.", "nearest_atoms_Å": ["Si -1.16 -1.16 0.04", "As 0.20 0.20 1.22", "As 0.00 2.31 -1.19", "As 2.31 0.00 -1.19", "As 2.32 2.32 1.12", "As -2.54 -2.54 1.25", "As -2.51 0.08 -1.34", "As 0.08 -2.51 -1.34"]}, "Bader_charges_and_volumes_in_r²SCAN": "Si +1.76 e and 9.7 Å³; the perfect host's As -0.21 e and 18.7 Å³; the perfect host's B +0.21 e and 8.7 Å³", "elastic_dipole_eV": {"r²SCAN": [9.8, 9.8, 10.5, 0.7, 0.7, -1.0], "HSE06": [9.8, 9.8, 10.4, 0.8, 0.8, -0.9], "PBEsol": [8.4, 8.4, 8.8, 0.8, 0.8, -0.8]}, "relaxation_volume_Å3": {"r²SCAN": 11.4, "HSE06": 11.0, "PBEsol": 9.7}, "relaxation_volume_with_the_Fermi_level_at_the_conduction_band_Å3": {"r²SCAN": 13.7, "HSE06": 13.2, "PBEsol": 12.0}}, "saddle": {"charge": -2, "net_spin_μB": 0, "structure_in_r²SCAN": {"point_group_within_0.04_Å": "1", "in_words": "One Si has 4 As at 2.18 to 2.29 Å, and lies on a site of B, which in the perfect crystal has 4 neighbours at a mean 2.07 Å. One B lies between the sites, with 1 As at 1.92 Å and 1 As at 2.28 Å. A site of B, which in the perfect crystal has 4 neighbours at a mean 2.07 Å, is empty, with 4 As at 1.94 to 2.11 Å from its middle. A site of B, which in the perfect crystal has 4 neighbours at a mean 2.07 Å, is empty, with 3 As at 1.94 to 2.06 Å and 1 As at 2.46 Å from its middle. The host's other largest moves are As by 0.44 Å.", "nearest_atoms_Å": ["Si -0.87 -1.95 -0.94", "B 0.29 1.00 0.40", "As 0.19 -0.90 0.66", "As 2.60 -0.66 -2.04", "As -2.07 -0.63 2.64", "As -1.96 1.70 0.20", "As 0.23 1.68 -2.01", "As 2.55 1.69 0.35", "As 0.39 1.73 2.56", "As 0.42 -3.25 -2.27", "As -2.22 -3.23 0.37", "As -2.20 -0.61 -2.23"]}, "Bader_charges_and_volumes_in_r²SCAN": "Si +2.01 e and 8.6 Å³; B +0.26 e and 8.8 Å³", "elastic_dipole_eV": {"r²SCAN": [7.3, 20.2, 9.6, -0.7, 2.7, -0.9], "HSE06": [6.6, 19.6, 9.5, -0.5, 2.5, -1.0], "PBEsol": [5.8, 17.1, 8.4, -0.7, 2.2, -0.8]}, "relaxation_volume_Å3": {"r²SCAN": 14.1, "HSE06": 13.1, "PBEsol": 11.9}, "relaxation_volume_with_the_Fermi_level_at_the_conduction_band_Å3": {"r²SCAN": 16.3, "HSE06": 15.3, "PBEsol": 14.2}}, "hop": {"largest_moves_between_its_ends": "B by (2.4, 0.0, -2.4) Å", "barrier_eV": {"r²SCAN": 3.7, "HSE06": 3.79, "PBEsol": 3.4}, "migration_dipole_eV": {"r²SCAN": [-2.8, 10.1, -0.4, -0.7, 2.7, -0.9], "HSE06": [-3.4, 9.6, -0.5, -0.5, 2.5, -1.0], "PBEsol": [-2.7, 8.6, -0.1, -0.7, 2.2, -0.8]}, "migration_volume_Å3": {"r²SCAN": 2.7, "HSE06": 2.1, "PBEsol": 2.2}, "slopes_of_the_barrier": {"meV_per_%_of_biaxial_strain": {"(0 0 1)": {"r²SCAN": -76, "HSE06": -64, "PBEsol": -59}, "(0 1 0)": {"r²SCAN": 78, "HSE06": 84, "PBEsol": 73}, "(1 0 0)": {"r²SCAN": -110, "HSE06": -107, "PBEsol": -99}}, "meV_per_%_of_strain_under_uniaxial_stress": {"[1 1 0]": {"r²SCAN": -29, "HSE06": -21, "PBEsol": -21}, "[1 -1 0]": {"r²SCAN": -46, "HSE06": -42, "PBEsol": -37}, "[1 0 -1]": {"r²SCAN": 66, "HSE06": 67, "PBEsol": 58}, "[0 1 1]": {"r²SCAN": -47, "HSE06": -47, "PBEsol": -42}, "[0 1 -1]": {"r²SCAN": -62, "HSE06": -58, "PBEsol": -55}, "[1 0 1]": {"r²SCAN": 11, "HSE06": 15, "PBEsol": 13}}}, "classical_rates_with_an_assumed_prefactor_of_1e13_per_s": {"at_400_°C": {"log10_of_hops_per_s": {"r²SCAN": -14.7, "HSE06": -15.4, "PBEsol": -12.5}, "factor_at_1_GPa_of_pressure": {"r²SCAN": 0.75, "HSE06": 0.8, "PBEsol": 0.79}, "range_of_the_methods_in_decades": 2.9}}}, "agreement_of_the_methods": "Each of the defect's volumes and slopes has 3 methods. Of the 14 that aren't close to zero, they agree on every sign, and their range is a median 14% of the largest size.", "series_in_r²SCAN": {"hydrostatic_pressure": {"volume_change_%": [-1.5, 0.0, 1.5], "pressure_GPa": [2.18, 0.0, -2.04], "lowest_form": {"mean_distance_from_Si_to_its_4_nearest_As_Å": [2.274, 2.284, 2.293], "mean_distance_from_an_empty_site_of_B_to_its_neighbours_Å": [1.944, 1.964, 1.984]}, "saddle": {"mean_distance_from_Si_to_its_4_nearest_As_Å": [2.244, 2.254, 2.264], "mean_distance_from_an_empty_site_of_B_to_its_neighbours_less_any_that_has_left_its_site_Å": [2.058, 2.076, 2.093]}, "barrier_eV": [3.731, 3.697, 3.661]}, "biaxial_strain_on_(0 0 1)_unless_another_is_named": {"strain_%": [-2.0, -1.0, 0.0, 1.0, 2.0], "stress_GPa": [-7.02, -3.38, 0.0, 3.12, 6.01], "volume_change_per_unit_strain": 1.54, "lowest_form": {"plane": ["(0 0 1)", "(0 0 1)", null, "(0 1 0)", "(0 1 0)"], "mean_distance_from_Si_to_its_4_nearest_As_Å": [2.265, 2.275, 2.284, 2.294, 2.305], "mean_distance_from_an_empty_site_of_B_to_its_neighbours_Å": [1.931, 1.947, 1.964, 1.986, 2.01]}, "saddle": {"plane": ["(0 1 0)", "(0 1 0)", null, "(1 0 0)", "(1 0 0)"], "mean_distance_from_Si_to_its_4_nearest_As_Å": [2.229, 2.242, 2.254, 2.265, 2.276], "mean_distance_from_an_empty_site_of_B_to_its_neighbours_less_any_that_has_left_its_site_Å": [2.037, 2.057, 2.076, 2.095, 2.113]}, "barrier_eV": [3.532, 3.62, 3.697, 3.577, 3.433]}, "uniaxial_stress_along_[1 1 0]_unless_another_is_named": {"strain_%": [-1.0, 0.0, 1.0], "stress_GPa": [-3.29, 0.0, 3.1], "volume_change_per_unit_strain": 0.76, "lowest_form": {"direction": ["[1 1 0]", null, "[0 1 1]"], "mean_distance_from_Si_to_its_4_nearest_As_Å": [2.279, 2.284, 2.289], "mean_distance_from_an_empty_site_of_B_to_its_neighbours_Å": [1.957, 1.964, 1.975]}, "saddle": {"direction": ["[1 0 -1]", null, "[0 1 -1]"], "mean_distance_from_Si_to_its_4_nearest_As_Å": [2.247, 2.254, 2.26], "mean_distance_from_an_empty_site_of_B_to_its_neighbours_less_any_that_has_left_its_site_Å": [2.064, 2.076, 2.086]}, "barrier_eV": [3.64, 3.697, 3.64]}}, "run_times": ["r²SCAN relaxation and search for lower states of the perfect supercell, in the DFT code (256 atoms): 276 s on 16 vCPUs (AMD EPYC).", "r²SCAN relaxation and search for lower states, in the DFT code (255 atoms): 392 s on 16 vCPUs (AMD EPYC).", "r²SCAN relaxations and searches for lower states under strain of the perfect supercell, in the DFT code, 8 runs (256 atoms): 385 to 2,230 s each on 16 vCPUs (AMD EPYC, Intel Xeon).", "r²SCAN relaxations and searches for lower states under strain, in the DFT code (255 atoms): 3,299 s on 16 vCPUs (Intel Xeon).", "r²SCAN saddle search and search for lower states, in the DFT code (255 atoms): 1,322 s on 16 vCPUs (AMD EPYC).", "r²SCAN saddle searches and searches for lower states under strain, in the DFT code (255 atoms): 10,241 s on 16 vCPUs (Intel Xeon).", "HSE06 relaxation and search for lower states of the perfect supercell, in the DFT code (256 atoms): 41 s on one H200.", "HSE06 relaxation and search for lower states, in the DFT code (255 atoms): 48 s on one H100.", "HSE06 saddle search and search for lower states, in the DFT code (255 atoms): 68 s on one H100.", "PBEsol relaxation and search for lower states of the perfect supercell, in the DFT code (256 atoms): 328 s on 16 vCPUs (AMD EPYC 9755).", "PBEsol relaxation and search for lower states, in the DFT code (255 atoms): 326 s on 16 vCPUs (Intel Xeon).", "PBEsol saddle search and search for lower states, in the DFT code (255 atoms): 682 s on 16 vCPUs (Intel Xeon)."]}